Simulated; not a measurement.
{"formula": "Gd4GaSbS9", "space_group": "Aea2", "property": "relaxed structure and ground state", "method": {"name": "r²SCAN+rVV10", "program": "dft", "spin_orbit_shift_from": {"band gap": "r²SCAN+rVV10+SOC", "formation energy": "r²SCAN+rVV10+SOC"}, "in_general": "The crystal is relaxed with density functional theory in a plane-wave PAW code, using r²SCAN+rVV10, with spin. That is r²SCAN, a meta-GGA functional, with the nonlocal rVV10 term for dispersion forces. DFT starts from a learned potential's guess (PET-MAD or PET-OMat) where that lies near the starting structure, and from the starting structure too where the guess goes far. A few collinear magnetic orders are tried wherever a moment survives, and the relaxation keeps the starting symmetry unless such an order lowers it. All this is at 0 K, for perfectly ordered crystals, without zero-point energy, spin–orbit coupling or a Hubbard U."}, "caution": "Some of these results are doubtful; see the notes after them.", "values": {"volume_Å3_per_atom": 22.14, "density_g_per_cm3": 5.55, "formation_energy_eV_per_atom": -1.806, "cohesive_energy_eV_per_atom": 5.18, "band_gap_eV": 2.45, "least_direct_gap_eV": 2.54, "formation_energy_with_spin_orbit_eV_per_atom": -1.804, "band_gap_with_spin_orbit_eV": 2.39, "magnetic_order": "antiferromagnetic", "net_spin_moment_μB_per_formula_unit": 0.0, "largest_atomic_spin_moment_μB": 6.97}, "structure": {"cell": {"a": 13.552, "b": 13.896, "c": 14.109}, "sites": [["Gd", "8b", 0.1006, 0.1723, 0], ["Gd", "8b", 0.1035, 0.1101, 0.4491], ["Gd", "8b", 0.1832, 0.1664, 0.7174], ["Gd", "8b", 0.186, 0.3908, 0.4903], ["Ga", "8b", 0.0915, 0.3955, 0.2266], ["Sb", "8b", 0.1139, 0.421, 0.7604], ["S", "4a", 0, 0, 0.0074], ["S", "4a", 0, 0, 0.6345], ["S", "8b", 0.009, 0.1937, 0.8208], ["S", "8b", 0.0682, 0.2529, 0.575], ["S", "8b", 0.0808, 0.0944, 0.2511], ["S", "8b", 0.1, 0.4092, 0.9337], ["S", "8b", 0.1894, 0.3022, 0.1318], ["S", "8b", 0.1977, 0.488, 0.3144], ["S", "8b", 0.2446, 0.2334, 0.3848], ["S", "8b", 0.248, 0.0575, 0.07]], "relaxed_in": "r²SCAN+rVV10", "starting_structure": "a measured one from the Crystallography Open Database", "before_relaxation": {"space_group": "Aea2", "cell": {"a": 13.573, "b": 13.896, "c": 14.098}, "sites": [["Gd", "8b", 0.101, 0.172, 0], ["Gd", "8b", 0.1039, 0.1115, 0.4466], ["Gd", "8b", 0.1817, 0.1657, 0.7164], ["Gd", "8b", 0.1859, 0.3907, 0.4893], ["Ga", "8b", 0.0923, 0.3948, 0.2267], ["Sb", "8b", 0.1127, 0.4204, 0.7597], ["S", "4a", 0, 0, 0.0077], ["S", "4a", 0, 0, 0.6365], ["S", "8b", 0.0072, 0.1948, 0.8212], ["S", "8b", 0.0677, 0.253, 0.5746], ["S", "8b", 0.0815, 0.0936, 0.2481], ["S", "8b", 0.0994, 0.41, 0.9325], ["S", "8b", 0.19, 0.3021, 0.1313], ["S", "8b", 0.1973, 0.4885, 0.314], ["S", "8b", 0.2459, 0.2342, 0.3832], ["S", "8b", 0.249, 0.0572, 0.0691]]}}, "measured": ["Measured at an unlisted temperature: a = 13.573 Å, b = 13.896 Å and c = 14.098 Å (Chen et al., Journal of the American Chemical Society, 2011; COD 4105841). The relaxed volume is 0.1% smaller. In the measured cell, the relaxed fractional coordinates put every atom within 0.04 Å of its measured place."], "notes_on_the_results": {"notes": ["Relaxed Gd₄GaSbS₉: space group Aea2, 60 atoms in the primitive cell, 22.14 Å³ per atom, 5.55 g/cm³", "Neighbours: Gd1 has 7 S (6 at 2.73 to 2.86 and 1 at 3.42 Å) [1 more S at 3.71 Å]. Gd2 has 9 S (6 at 2.70 to 2.82 and 3 at 3.34 to 3.71 Å). Gd3 has 8 S (6 at 2.72 to 2.84 and 2 at 3.38 to 3.59 Å). Gd4 has 7 S at 2.71 to 3.02 Å [1 more S at 3.75 Å]. Ga has 4 S (1 at 2.27, 2 at 2.29 and 1 at 2.31 Å) [GaS₄ tetrahedron, angles 106 to 112°]. Sb has 4 S (2 at 2.46, 1 at 2.65 and 1 at 2.82 Å) [SbS₄, all to one side, with angles of 80 to 160°]. S1 has 4 Gd (2 at 2.76 and 2 at 2.95 Å). S2 has 2 Ga at 2.31 Å (112° apart) and 4 Gd (2 at 3.34 and 2 at 3.59 Å). S3 has 1 Ga at 2.27 Å and 3 Gd (1 at 2.80, 1 at 2.83 and 1 at 3.61 Å). S4, S9 and S10 have 4 Gd at 2.70 to 2.81 Å. S5 has 2 Sb at 2.46 and 2.65 Å and 2 Gd at 2.82 and 3.38 Å. S6 has 1 Sb at 2.46 Å and 4 Gd (3 at 2.78 to 3.02 and 1 at 3.42 Å). S7 has 1 Ga at 2.29 Å and 3 Gd (1 at 2.83, 1 at 2.86 and 1 at 2.89 Å). S8 has 1 Ga at 2.29 Å, 1 Sb at 2.82 Å and 2 Gd at 2.83 and 2.84 Å. The shortest Gd–Sb distance is 3.71 Å, Sb–Sb 3.79 Å, Ga–Ga 3.82 Å, Gd–Ga 3.82 Å and Gd–Gd 3.98 Å.", "Formation energy: −1.806 eV per atom, from ferromagnetic hcp Gd (space group P6_3/mmc), α-Ga (space group Cmce), rhombohedral Sb (space group R-3m) and orthorhombic S₈ (space group Fddd).", "Magnetism: undecided, since the lowest states are too close to rank with confidence. One has a net moment of 7.0 μB per formula unit, and the results here are for another, which is antiferromagnetic, with no net moment. Spins are opposed in all of the Gd1–Gd4 pairs at 3.98 Å and in all of the Gd2–Gd3 pairs at 4.01 Å. The pairs that S bridges at over 140° are Gd–S–Gd at 5.26 to 6.79 Å (142 to 176°), all opposed; and Gd–S–Gd at 5.43 Å (147°) and 6.65 Å (147°), all parallel. The moments within atomic spheres, whose radii are about 0.4 of each atom's shortest bond and so grow with it, are Gd1 ±6.97, Gd2 ±6.96, Gd3 ±6.97, Gd4 ±6.97 μB.", "This is the lowest state found from 67 collinear starts. On the structure relaxed from parallel spins, rougher runs with fewer k-points give the states these energies in meV per Gd, by the share of pairs that are opposed: all of Gd1–Gd4 at 3.98 Å, all of Gd2–Gd3 at 4.01 Å, none of Gd1–Gd4 at 4.08 Å, all of Gd1–Gd3 at 4.14 Å, none of Gd3–Gd4 at 5.26 Å, all at 5.30 Å and all of Gd1–Gd3 at 5.41 Å, −2.1; this order (all of Gd1–Gd4 at 3.98 Å, all of Gd2–Gd3 at 4.01 Å, none of Gd1–Gd4 at 4.08 Å, none of Gd1–Gd3 at 4.14 Å, all of Gd3–Gd4 at 5.26 Å, all at 5.30 Å and all of Gd1–Gd3 at 5.41 Å), −2.1; none of Gd1–Gd4 at 3.98 Å, all of Gd2–Gd3 at 4.01 Å, all of Gd1–Gd4 at 4.08 Å, none of Gd1–Gd3 at 4.14 Å, all of Gd3–Gd4 at 5.26 Å, all at 5.30 Å and all of Gd1–Gd3 at 5.41 Å, −2.1; parallel, 0. With the full k-points, and relaxed only where that promised a gain, this state lies 2.0 meV per Gd below parallel spins. Relaxing this order promised next to no gain, so its structure is the one to which the parallel start relaxed. The order that is lowest in the list has no final run to set against this one, so the pattern of the opposed spins is in doubt. The list leaves out further states, from −2.0 up.", "Band gap (r²SCAN+rVV10): 2.45 eV, indirect, from a point near k = (0.35, 0.03, 0) to the zone-boundary point k = (0, 0, 1). The least direct gap is 2.54 eV, at the zone-boundary point k = (0, 0, 1). Here k is in the reciprocal axes of the conventional cell.", "Band gap in r²SCAN+rVV10, with spin–orbit coupling: 2.39 eV, against 2.45 eV without it.", "Spin moments in μB with the coupling (and without it, on the same k-mesh), given without their signs, and started from the ground state's own along c: Gd 6.94 (6.97). Orbital moments aren't counted.", "In r²SCAN+rVV10 the coupling raises the formation energy by 0.002 eV per atom, to −1.804."], "on_the_method": {"caveats": ["Relaxing this order promised next to no gain, so its structure is the one to which the parallel start relaxed. The order that is lowest in the list has no final run to set against this one, so the pattern of the opposed spins is in doubt."]}}, "run_times": {"this_calculation": ["The learned potential PET-OMat, first guess at the structure, which DFT may not use (60 atoms): 10 s on 4 vCPUs (Intel Xeon).", "r²SCAN+rVV10 single point, 73 runs (spin-polarised): from 13 s (60 atoms, 4 k-points, light settings) to 5.0 min (60 atoms, 32 k-points) on 16 vCPUs, summing to 38 min.", "r²SCAN+rVV10 relaxation (60 atoms, 8 k-points, spin-polarised, 6 steps): 6.9 min on 16 vCPUs (Intel Xeon).", "r²SCAN+rVV10 single point with band energies, 3 runs (60 atoms, 32 k-points, spin-polarised): from 4.8 min (bands at 33 k-points) to 7.5 min (bands at 54 k-points) on 16 vCPUs, summing to 18 min.", "r²SCAN+rVV10+SOC single point with band energies (60 atoms, 4 k-points, bands at 13 k-points): 85 min on 16 vCPUs (AMD EPYC).", "Together these used 40 vCPU-hours."]}}